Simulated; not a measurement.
{"material": "amorphous SiO₂/largely crystalline HfO₂ with an oxide layer of 75% Mg and 25% La", "family": "dipole layers between amorphous silica and largely crystalline hafnia", "design": {"dopant": "La", "codopant": "Mg", "share": 75}, "added_cations_1e14_per_cm2": {"La": 1.81, "Mg": 5.44}, "method": "Learned potentials made this structure. NEP89 quenched the two films, and PET-MAD relaxed them, and then, with every mass set to 25 u, melted the middle of the stack at 5000 K, held it at 3200 K for 4.5 ps, cooled it to 1400 K in 9 ps and then to 100 K, and relaxed it. r²SCAN at 500 eV (PAW, Γ point, dipole correction) then relaxed it for up to 12 steps, towards 0.12 eV/Å. Atoms tagged 0 stayed where the potentials put them, and those tagged 2 moved as one body. The undoped stacks' and crystalline oxides' values were calculated beforehand in the DFT code, with the same PAW files. A threshold shift is the vacuum step of a blank, which is the same stack with a layer of HfO₂, less this stack's.", "check_against_measurements": "This method missed its check: for six elements, differences between mean shifts were 0.32 V off, where 0.25 was allowed and predicting no change gives 0.44. That supports a large change's direction, and not its size. The other quantities are unchecked.", "limits": "There is no silicon channel, gate metal or fixed charge, and the layer was put at the interface by hand. The potentials have no explicit long-range electrostatics. PET-MAD's energies favour large dipoles more than r²SCAN's do, so it probably exaggerates differences between layers. The slab's free faces can set its gap. The melt's height is fixed by an assumed volume for each oxide, which the added thickness mostly repeats.", "note": "This is one small glass. Its step scatters from glass to glass by 0.6 to 1.2 V, depending on the layer, so only the mean of many is a prediction. A state's shares are as the DFT code divides it among the atoms, and another division would give other shares.", "zero_of_the_shifts": "The blank only adds HfO₂ to HfO₂, which should shift nothing, yet its vacuum step lies 0.26 ± 0.05 V from that of the stack with no layer, for an unknown cause. So the zero of these shifts is unsure by about that much, and those from the blank were mostly more negative than the measured ones.", "threshold_shift_of_all_cells_V": {"mean": -0.414, "standard_error": 0.083, "cells": 127, "mean_from_the_stack_with_no_layer": -0.152}, "r2SCAN": {"vacuum_step_hafnia_less_silica_eV": 0.133, "slab_gap_eV": 3.546, "highest_filled_state_shares": {"O": 0.94, "Si": 0.0, "Hf": 0.04, "Mg": 0.01, "La": 0.0}, "lowest_empty_state_shares": {"O": 0.58, "Si": 0.15, "Hf": 0.01, "Mg": 0.25, "La": 0.02}, "threshold_shift_V": -0.68, "largest_force_left_eV_per_angstrom": 0.073, "dopants": {"La": {"effective_coordination_number": 4.1, "oxygen_bond_angstrom": 2.337, "share_of_its_oxygens_on_Si": 0.5, "share_of_its_oxygens_on_Hf": 0.38}, "Mg": {"effective_coordination_number": 3.62, "oxygen_bond_angstrom": 1.998, "share_of_its_oxygens_on_Si": 0.48, "share_of_its_oxygens_on_Hf": 0.71}}, "Si_O_Si_bridges": 42, "oxygens_on_one_Si": 13, "O_O_bonds": 0}, "structure_from_the_learned_potentials": {"cell_angstrom": [10.5, 10.5, 29.0], "elements": "O O Si Si O O O O O Si O O O Si Si Si O O Si O Si O O Si O Si O Si O O O O O O O Si Si O Si O Si Si Si O O O Si Si O Si O O O O Si O O Si O O O O O O Si O O O O O Si O Hf O O O O Hf Hf Hf O O O O O Hf O Hf O Hf O O O O Hf Hf O O Hf O O O Hf Hf Hf O O O O Hf O O Hf O O Hf Hf O O O O O O O O Hf O Hf O O O O Hf O O O Hf Hf O Hf O O Hf O O O Mg Mg Mg Mg O O Mg O Mg La O O O La O", "tags": "01011100010100111110101100111011011000000010000101000001101110110101001122121222111121212111222212121112122211222112112212211112111212212221121211111111111111111", "positions_angstrom": [[4.548, 9.423, 6.515], [9.888, 3.483, 9.584], [1.286, 8.733, 9.124], [0.797, 2.711, 9.923], [8.072, 6.969, 15.149], [3.432, 1.044, 10.84], [8.358, 1.677, 8.686], [8.595, 7.397, 7.979], [8.01, 4.345, 7.791], [4.469, 6.729, 10.455], [7.079, 8.586, 6.026], [0.937, 1.665, 11.191], [4.397, 6.359, 8.902], [4.321, 5.8, 7.406], [5.738, 9.23, 16.238], [5.505, 4.3, 11.989], [8.777, 8.767, 10.327], [7.418, 8.011, 12.416], [8.876, 7.788, 11.764], [0.946, 1.65, 8.668], [9.349, 7.421, 9.421], [2.76, 8.645, 8.437], [5.911, 1.106, 9.925], [3.701, 5.416, 13.871], [8.089, 6.135, 5.8], [7.242, 4.876, 6.446], [7.46, 1.463, 13.541], [4.465, 1.976, 10.003], [6.49, 10.34, 15.329], [6.336, 0.711, 5.544], [4.913, 8.226, 10.741], [2.88, 6.47, 10.939], [6.229, 2.314, 7.583], [5.122, 2.9, 13.101], [3.144, 4.527, 12.513], [0.662, 1.818, 7.057], [0.393, 9.435, 6.45], [3.767, 2.085, 8.518], [6.037, 2.273, 5.985], [2.039, 2.406, 6.481], [8.977, 3.139, 8.255], [6.831, 1.205, 8.584], [1.998, 0.385, 11.293], [0.237, 0.528, 6.151], [6.647, 10.227, 7.963], [4.456, 2.57, 5.845], [3.451, 2.866, 7.1], [7.894, 0.55, 14.852], [1.895, 8.942, 6.008], [2.086, 5.082, 11.357], [9.952, 2.892, 6.972], [6.951, 3.549, 5.474], [3.434, 4.455, 7.382], [9.718, 8.455, 5.856], [8.378, 7.651, 6.392], [4.891, 3.354, 10.681], [1.906, 3.889, 10.209], [3.227, 8.516, 6.863], [0.874, 1.446, 17.483], [0.71, 5.349, 12.07], [2.182, 10.345, 12.774], [3.613, 6.975, 6.536], [5.285, 5.507, 13.434], [5.527, 5.658, 11.053], [6.135, 9.835, 6.465], [8.96, 6.47, 10.708], [0.512, 7.299, 9.301], [10.153, 7.995, 12.721], [0.296, 9.447, 8.063], [5.799, 5.492, 6.84], [6.666, 2.883, 13.642], [1.456, 9.569, 10.481], [1.445, 0.065, 21.996], [5.28, 8.82, 21.517], [5.21, 7.976, 15.318], [0.076, 0.069, 23.469], [1.116, 3.68, 19.878], [9.282, 1.815, 23.097], [1.444, 7.065, 21.995], [9.282, 8.814, 23.099], [7.141, 3.932, 12.421], [3.812, 1.492, 18.779], [3.898, 5.044, 19.26], [0.044, 5.51, 18.063], [5.325, 7.068, 23.475], [9.19, 6.105, 16.594], [8.137, 0.065, 23.525], [5.792, 5.213, 19.203], [2.557, 1.815, 21.713], [9.497, 5.55, 19.655], [1.878, 9.147, 17.544], [1.209, 0.063, 19.779], [0.077, 7.068, 23.47], [8.136, 3.566, 23.524], [4.029, 8.814, 23.1], [6.693, 7.066, 22.001], [5.662, 4.123, 17.458], [0.03, 5.321, 21.512], [3.029, 8.047, 15.952], [7.805, 1.816, 21.713], [1.444, 8.746, 14.864], [6.583, 10.496, 19.899], [7.543, 3.338, 16.992], [1.444, 3.566, 21.996], [0.412, 8.755, 18.945], [8.136, 7.064, 23.526], [5.325, 0.067, 23.474], [7.806, 5.316, 21.712], [3.494, 4.335, 14.995], [0.301, 1.942, 19.366], [7.807, 8.815, 21.713], [5.325, 3.567, 23.476], [4.029, 5.315, 23.102], [4.229, 9.668, 16.74], [1.26, 7.041, 19.797], [4.03, 1.814, 23.102], [2.695, 0.545, 17.474], [6.53, 7.035, 19.851], [0.03, 8.82, 21.513], [5.279, 5.32, 21.518], [0.01, 6.246, 15.032], [0.076, 3.567, 23.468], [2.884, 3.566, 23.524], [6.709, 8.848, 17.491], [6.712, 1.627, 17.756], [5.633, 1.706, 19.386], [6.507, 3.497, 19.935], [6.694, 0.064, 22.002], [3.288, 1.676, 15.958], [9.113, 2.553, 18.576], [0.746, 3.023, 14.371], [2.885, 0.065, 23.524], [2.121, 5.378, 18.541], [0.03, 1.82, 21.511], [2.558, 8.816, 21.709], [9.164, 9.92, 18.905], [9.281, 5.315, 23.098], [6.693, 3.566, 22.001], [5.278, 1.821, 21.518], [10.007, 8.288, 14.934], [9.939, 8.059, 16.967], [2.884, 7.065, 23.523], [7.502, 8.759, 19.297], [2.557, 5.316, 21.711], [9.129, 7.434, 19.527], [8.949, 9.91, 14.489], [3.891, 3.545, 16.695], [6.468, 7.076, 14.035], [6.582, 9.018, 10.91], [0.541, 3.106, 16.35], [9.262, 4.139, 16.08], [8.529, 1.508, 15.985], [1.81, 8.293, 12.946], [7.942, 5.206, 18.215], [8.51, 0.796, 17.769], [2.769, 2.22, 13.845], [3.032, 6.892, 14.017], [6.851, 3.496, 15.097], [2.069, 3.898, 17.297], [9.793, 4.533, 13.629], [2.88, 6.601, 17.148]]}, "structure_after_r2SCAN": {"cell_angstrom": [10.5, 10.5, 29.0], "elements": "O O Si Si O O O O O Si O O O Si Si Si O O Si O Si O O Si O Si O Si O O O O O O O Si Si O Si O Si Si Si O O O Si Si O Si O O O O Si O O Si O O O O O O Si O O O O O Si O Hf O O O O Hf Hf Hf O O O O O Hf O Hf O Hf O O O O Hf Hf O O Hf O O O Hf Hf Hf O O O O Hf O O Hf O O Hf Hf O O O O O O O O Hf O Hf O O O O Hf O O O Hf Hf O Hf O O Hf O O O Mg Mg Mg Mg O O Mg O Mg La O O O La O", "tags": "01011100010100111110101100111011011000000010000101000001101110110101001122121222111121212111222212121112122211222112112212211112111212212221121211111111111111111", "positions_angstrom": [[4.548, 9.423, 6.515], [9.863, 3.464, 9.595], [1.286, 8.733, 9.124], [0.776, 2.695, 9.921], [7.687, 6.937, 15.115], [3.407, 0.954, 10.813], [8.358, 1.677, 8.686], [8.595, 7.397, 7.979], [8.01, 4.345, 7.791], [4.299, 6.722, 10.464], [7.079, 8.586, 6.026], [0.934, 1.664, 11.198], [4.397, 6.359, 8.902], [4.321, 5.8, 7.406], [5.249, 9.139, 16.229], [5.158, 4.27, 12.071], [8.776, 8.781, 10.322], [7.223, 7.978, 12.334], [8.702, 7.781, 11.723], [0.946, 1.65, 8.668], [9.342, 7.44, 9.426], [2.76, 8.645, 8.437], [5.891, 1.109, 9.92], [3.393, 5.383, 13.902], [8.089, 6.135, 5.8], [7.242, 4.876, 6.446], [7.051, 1.303, 13.489], [4.419, 1.948, 10.013], [5.955, 10.109, 15.128], [6.336, 0.711, 5.544], [4.694, 8.234, 10.758], [2.696, 6.44, 10.829], [6.229, 2.314, 7.583], [4.744, 2.804, 13.064], [3.036, 4.534, 12.438], [0.662, 1.818, 7.057], [0.393, 9.435, 6.45], [3.767, 2.085, 8.518], [6.037, 2.273, 5.985], [2.039, 2.406, 6.481], [8.977, 3.139, 8.255], [6.831, 1.205, 8.584], [1.964, 0.351, 11.297], [0.237, 0.528, 6.151], [6.647, 10.227, 7.963], [4.456, 2.57, 5.845], [3.451, 2.866, 7.1], [7.399, 0.354, 14.803], [1.895, 8.942, 6.008], [1.948, 5.055, 11.29], [9.952, 2.892, 6.972], [6.951, 3.549, 5.474], [3.434, 4.455, 7.382], [9.718, 8.455, 5.856], [8.378, 7.651, 6.392], [4.762, 3.35, 10.665], [1.879, 3.875, 10.124], [3.227, 8.516, 6.863], [0.317, 1.348, 17.498], [0.555, 5.18, 12.004], [2.051, 10.305, 12.788], [3.613, 6.975, 6.536], [4.992, 5.45, 13.558], [5.282, 5.668, 11.186], [6.135, 9.835, 6.465], [8.86, 6.466, 10.663], [0.512, 7.299, 9.301], [9.93, 7.92, 12.751], [0.296, 9.447, 8.063], [5.799, 5.492, 6.84], [6.271, 2.73, 13.643], [1.398, 9.576, 10.467], [0.735, -0.16, 21.978], [4.57, 8.594, 21.499], [4.784, 7.777, 15.455], [-0.633, -0.156, 23.451], [0.214, 3.495, 19.783], [8.572, 1.59, 23.078], [0.734, 6.84, 21.977], [8.572, 8.588, 23.081], [6.8, 3.853, 12.522], [3.114, 1.212, 18.899], [3.33, 4.487, 19.214], [-0.397, 5.382, 17.894], [4.615, 6.843, 23.457], [8.669, 5.897, 16.552], [7.427, -0.16, 23.507], [5.188, 4.994, 19.166], [1.847, 1.59, 21.694], [9.12, 5.32, 19.555], [1.395, 8.96, 17.609], [0.519, -0.166, 19.78], [-0.632, 6.843, 23.452], [7.427, 3.341, 23.505], [3.319, 8.589, 23.082], [5.984, 6.84, 21.983], [5.208, 4.164, 17.351], [-0.68, 5.096, 21.494], [2.588, 7.9, 16.069], [7.095, 1.59, 21.695], [1.032, 8.654, 14.957], [5.998, 10.318, 19.86], [7.008, 3.124, 17.013], [0.735, 3.34, 21.978], [-0.216, 8.547, 18.906], [7.426, 6.839, 23.508], [4.615, -0.158, 23.456], [7.096, 5.091, 21.694], [3.06, 4.273, 14.971], [-0.502, 1.628, 19.317], [7.098, 8.59, 21.695], [4.616, 3.342, 23.457], [3.319, 5.09, 23.083], [3.737, 9.573, 16.722], [0.561, 6.732, 19.782], [3.32, 1.589, 23.084], [2.106, 0.401, 17.472], [5.866, 6.857, 19.777], [-0.68, 8.594, 21.495], [4.569, 5.095, 21.5], [-0.433, 6.106, 15.034], [-0.633, 3.342, 23.45], [2.174, 3.341, 23.505], [6.298, 8.984, 17.476], [5.836, 1.526, 17.658], [4.951, 1.482, 19.398], [5.857, 3.269, 19.894], [5.984, -0.161, 21.984], [2.784, 1.575, 15.999], [8.314, 2.179, 18.513], [0.308, 2.892, 14.337], [2.175, -0.16, 23.506], [1.626, 5.16, 18.517], [-0.68, 1.595, 21.492], [1.848, 8.59, 21.691], [8.579, 9.762, 18.926], [8.571, 5.09, 23.08], [5.983, 3.341, 21.983], [4.568, 1.596, 21.499], [9.573, 8.163, 14.978], [9.454, 7.925, 16.981], [2.174, 6.84, 23.504], [6.954, 8.528, 19.359], [1.847, 5.09, 21.693], [8.533, 7.216, 19.447], [8.507, 9.763, 14.441], [3.43, 3.47, 16.694], [6.097, 7.057, 14.052], [6.327, 9.081, 10.985], [0.029, 2.968, 16.31], [8.718, 3.955, 15.993], [7.885, 1.22, 16.061], [1.492, 8.317, 13.078], [7.528, 4.961, 18.22], [7.492, 0.412, 17.789], [2.395, 2.165, 13.89], [2.669, 6.83, 14.032], [6.307, 3.229, 15.135], [1.562, 3.78, 17.204], [9.489, 4.474, 13.536], [2.524, 6.446, 17.288]]}, "run_times": ["melt and quench of 2 cells with the learned potential PET-MAD, 64 runs (161 atoms): 1,964 to 5,217 s each on 4 vCPUs (AMD EPYC, Intel Xeon).", "r²SCAN relaxation, 127 runs (161 atoms): 102 to 968 s each on 16 vCPUs (AMD EPYC, Intel Xeon).", "HSE06 single point, 4 runs (161 atoms): 380 to 702 s each on 16 vCPUs (AMD EPYC, Intel Xeon)."]}